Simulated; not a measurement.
{"formula": "Ba2PbTeO6", "space_group": "C2/m", "property": "refractive index and optical absorption", "method": {"name": "r²SCAN by independent particles, moved to HSE06's gap, without excitons, local fields, phonons or spin–orbit coupling", "program": "dft", "known_error": "In our tests on 54 crystals with direct gaps over 1.2 eV, it missed the refractive index measured below the gap by 3% on average, while Abbe numbers were about a quarter too high, and absorption near the edge was often only half the measured."}, "notes": ["If p, d or f levels of Pb and Te form a band edge, spin–orbit coupling mixes them, which can shrink the spread between polarisations.", "The onsets share the error of HSE06's gap. In our tests on 56 compounds of Tl, Pb or Bi, HSE06 without spin–orbit coupling missed the measured gap by 0.5 eV on average, and was usually too wide.", "Coordinates of k are in the reciprocal axes of the conventional cell.", "The remaining notes are on the crystal's structure and ground state.", "The gap in r²SCAN is typically 20 to 30% too narrow, by our tests.", "With spin–orbit coupling a gap in r²SCAN is usually too narrow, so it needn't be nearer the real one than the gap without."], "caution": "Some of these results are doubtful; see the notes after them.", "values": {"refractive_index_at_long_wavelengths": 2.1, "electronic_permittivity": 4.41, "refractive_index_at_589_nm": 2.17, "refractive_index_at_589_nm_by_polarisation": {"along b": 2.16, "at 14° from a": 2.16, "at 21° from c": 2.2}, "birefringence_at_long_wavelengths": 0.035, "birefringence_at_589_nm": 0.042, "abbe_number": 20, "onset_of_direct_absorption_at_1_per_μm_eV": 3.96, "onset_above_band_gap_eV": 1.01, "onset_of_direct_absorption_at_10_per_μm_eV": 4.04, "direct_absorption_at_589_nm_per_μm": 0, "efficiency_of_an_ideal_solar_cell_0.5_μm_thick_by_direct_absorption_percent": 0.0}, "structure": {"cell": {"a": 10.538, "b": 6.073, "c": 6.198, "beta": 125.02}, "sites": [["Ba", "4i", 0.2474, 0, 0.7419], ["Pb", "2a", 0, 0, 0], ["Te", "2d", 0, 0.5, 0.5], ["O", "4i", 0.2816, 0, 0.2103], ["O", "8j", 0.0398, 0.2745, 0.3235]], "relaxed_in": "r²SCAN", "starting_structure": "a calculated one, made by putting other elements into a structure from the Materials Project or the Crystallography Open Database and relaxing it with the learned potential PET-OMat"}, "ground_state": {"method": "r²SCAN", "program": "dft", "energy_above_hull_meV_per_atom": 0, "magnetic_order": "none"}, "notes_on_the_results": {"notes": ["Every transition is moved up by 0.71 eV, which makes the least direct gap 3.96 eV, as in HSE06. The band gap in HSE06 is 2.95 eV, and without phonons nothing is absorbed between the two.", "The transition across r²SCAN's least direct gap, at a point near k = (0.17, 0, −0.52), is allowed: its Kane energy 2|p|²/m is 2.17 eV, as a mean over polarisations.", "Some polarisation reaches 1 per μm at 3.96 eV, and at 4.07 eV all of them do, a spread of 0.11 eV. The first polarisation lies at 53° from c and the last along b, 90° apart.", "Up to 11 eV, the mean ε₂, smoothed by 0.1 eV, has peaks of 4.8 at 4.3 eV, 5.0 at 5.9 eV, 3.9 at 7.9 eV and 5.6 at 9.3 eV.", "Sunlight (AM1.5G) offers 2.2 mA/cm² above the band gap of 2.95 eV, of which a film 500 nm thick on a mirror, with no reflection at its front, absorbs 0.0 by direct transitions. With only the radiative loss of a perfect absorber with that gap, a film's efficiency would be 0.0%. With so indirect a gap a real film also absorbs with a phonon's help, as silicon does, and could be far more efficient.", "Spin–orbit coupling, which is left out, narrows the least direct gap by 0.16 eV, and may move the onsets by as much.", "The remaining notes are on the crystal's structure and ground state.", "An estimate puts this formula's other structure higher. It rests on a stored DFT result in the DFT code's r²SCAN+rVV10, shifted by a fit to the scale of the DFT code's r²SCAN. Only the shift depends on a structure that a learned potential relaxed."]}, "run_times": {"this_property": ["HSE06 single point with band energies (10 atoms, 60 k-points, bands at 7 k-points): 10 s on 16 vCPUs (AMD EPYC).", "r²SCAN single point with independent-particle optics (10 atoms, 5×5×5 k-mesh, 87 bands, k·p interpolation between the k-points): 49 s on 4 vCPUs (Intel Xeon).", "r²SCAN single point with independent-particle optics (10 atoms, 5×5×5 k-mesh, 1 k-point for the optics, 28 empty bands): 19 s on 4 vCPUs (Intel Xeon).", "Together these used 7.2 vCPU-minutes."]}}